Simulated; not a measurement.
{"formula": "BaMnB2O5", "space_group": "P2_1/c", "property": "refractive index and optical absorption", "method": {"name": "r²SCAN+U by independent particles, moved to HSE06's gap, without excitons, local fields, phonons or spin–orbit coupling", "program": "dft", "known_error": "We have no test on magnets, and in our tests on 54 other crystals with direct gaps over 1.2 eV, it missed the refractive index measured below the gap by 3% on average."}, "notes": ["In a magnet one shift for all transitions is crude, and those within an ion's own shell, which colour many such crystals, are missing.", "The onsets share the error of HSE06's gap. We have no test on such salts of divalent manganese, and in our tests on ten ionic halides without moments, to which it gave 4 to 6 eV, HSE06 was 1.1 to 2.6 eV narrower than the measured band gap.", "The remaining notes are on the crystal's structure and ground state.", "In our tests on oxides of divalent Mn or Ni, the gap in r²SCAN with a U was mostly too narrow, by up to 1.8 eV.", "r²SCAN+U can choose the wrong magnetic order, or give one to a crystal that really has none."], "structure": {"cell": {"a": 8.295, "b": 8.669, "c": 6.522, "beta": 92.75}, "sites": [["Ba", "4e", 0.1494, 0.0804, 0.2241], ["Mn", "4e", 0.4682, 0.6882, 0.4704], ["B", "4e", 0.1792, 0.7171, 0.1461], ["B", "4e", 0.2954, 0.0509, 0.6986], ["O", "4e", 0.0456, 0.7019, 0.5942], ["O", "4e", 0.1737, 0.5538, 0.1231], ["O", "4e", 0.3232, 0.7184, 0.719], ["O", "4e", 0.3304, 0.1693, 0.5727], ["O", "4e", 0.3606, 0.0298, 0.8908]], "relaxed_in": "r²SCAN+U (U = 1.7 eV on Mn)", "starting_structure": "a calculated one from the Materials Cloud three-dimensional crystals database, as copied in the data set Massive Atomic Diversity"}, "values": {"refractive_index_at_long_wavelengths": 1.71, "electronic_permittivity": 2.93, "refractive_index_at_589_nm": 1.73, "refractive_index_at_589_nm_by_polarisation": {"at 34° from c": 1.71, "along b": 1.73, "at 37° from a": 1.75}, "birefringence_at_long_wavelengths": 0.04, "birefringence_at_589_nm": 0.041, "abbe_number": 54, "onset_of_direct_absorption_at_1_per_μm_eV": 5.24, "onset_above_band_gap_eV": 0.97, "onset_of_direct_absorption_at_10_per_μm_eV": 6.65, "direct_absorption_at_589_nm_per_μm": 0, "efficiency_of_an_ideal_solar_cell_0.5_μm_thick_by_direct_absorption_percent": 0.0}, "ground_state": {"method": "r²SCAN+U", "program": "dft", "energy_above_hull_meV_per_atom": 0, "magnetic_order": "antiferromagnetic"}, "notes_on_the_results": {"notes": ["Every transition is moved up by 1.03 eV, which makes the least direct gap 4.30 eV, as in HSE06. The band gap in HSE06 is 4.27 eV, and without phonons nothing is absorbed between the two.", "The transition across r²SCAN+U's least direct gap, at Γ, is forbidden or nearly so: its Kane energy 2|p|²/m is under 0.01 eV. No transition at that point up to 3.0 eV higher has a mean Kane energy of 1 eV.", "Direct absorption that is under 1 per μm, but can still matter in a thick piece, begins at the least direct gap of 4.30 eV.", "Some polarisation reaches 1 per μm at 5.14 eV, and at 5.55 eV all of them do, a spread of 0.41 eV. The first polarisation lies at 26° from a and the last at 29° from a, 3° apart. In between, the strongest absorption falls back to 0.56 per μm, at 5.50 eV."]}, "run_times": {"this_property": ["HSE06 single point with band energies (36 atoms, 12 k-points, bands at 1 k-point, spin-polarised): 6.5 min on 16 vCPUs (AMD EPYC).", "r²SCAN+U single point with independent-particle optics, 2 runs (36 atoms, 90 k-points, spin-polarised): 85 s (1 k-point for the optics, 95 empty bands) and 39 min (143 empty bands) on 16 vCPUs (AMD EPYC).", "Together these used 12 vCPU-hours."]}}